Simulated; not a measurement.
{"formula": "Sc2HfNi4Si4", "space_group": "Immm", "property": "plasma frequency and Fermi velocity", "method": {"name": "r²SCAN", "program": "The DFT code and BoltzTraP2 26.3.1", "known_error": "In our tests on 28 metals, its plasma frequencies missed the measured ones by 13% in the median and were mostly too high, most of all in the magnets Fe and FeSn, at 1.7 and 2.6 times the measured."}, "notes": ["BoltzTraP2 interpolated the bands from 5617 irreducible k-points. The sums over the Fermi surface are at 300 K, without spin–orbit coupling. The plasma frequency is Drude's, unscreened. All electrons are taken to have one mean free path λ, which isn't calculated. Correlations that make electrons heavier are left out."], "structure": {"cell": {"a": 3.816, "b": 6.388, "c": 12.574}, "sites": [["Sc", "4i", 0, 0, 0.3739], ["Hf", "2b", 0, 0.5, 0.5], ["Ni", "8l", 0, 0.1966, 0.1771], ["Si", "4g", 0, 0.3049, 0], ["Si", "4j", 0.5, 0, 0.2181]], "relaxed_in": "r²SCAN", "starting_structure": "a calculated one from the Open Quantum Materials Database"}, "values": {"plasma_frequency_eV": 2.77, "rms_fermi_velocity_1e5_m_per_s": 2.57, "resistivity_times_mean_free_path_1e-16_ohm_m2": 19.2, "lowest_plasma_frequency_eV": 2.26, "highest_plasma_frequency_eV": 3.43, "resistivity_times_mean_free_path_along_best_axis_1e-16_ohm_m2": 14.6, "resistivity_times_mean_free_path_along_worst_axis_1e-16_ohm_m2": 27.9}, "ground_state": {"method": "r²SCAN", "program": "dft", "energy_above_hull_meV_per_atom": 15, "magnetic_order": "none"}, "notes_on_the_results": {"notes": ["The plasma frequency is 3.43 eV along a, 2.47 along c and 2.26 along b, with a root mean square of 2.77. On their own k-mesh, these sums have 0.62 states per eV and atom at the Fermi level.", "The resistivity times λ is 14.6 × 10⁻¹⁶ Ω m² along a, 19.3 along c and 27.9 along b, with a harmonic mean of 19.2."]}, "run_times": {"this_property": ["r²SCAN single point with band energies, 14 runs (11 atoms, 288 k-points): from 8 s (bands at 93 k-points) to 27 s (bands at 1,123 k-points) on 16 vCPUs (AMD EPYC), summing to 4.3 min.", "BoltzTraP2, band interpolation and Boltzmann transport, 4 runs (11 atoms, 6 bands): from 3 s (93 irreducible k-points) to 16 s (1,737 irreducible k-points) on 4 vCPUs (AMD EPYC), summing to 27 s.", "BoltzTraP2, band interpolation and Boltzmann transport (11 atoms, 6 bands, 5,617 irreducible k-points): 98 s on 32 vCPUs (Intel Xeon).", "Together these used 2.1 vCPU-hours."]}}